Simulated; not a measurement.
{"formula": "Pd2Ag3Au6", "space_group": "C2/m", "property": "orbital make-up of the electronic states", "method": {"name": "r²SCAN, with Löwdin's projections of the states", "program": "our DFT code", "known_error": "In our tests on 61 crystals, our DFT code and VASP agreed within 0.05 eV on a centre and 1 point on a share nine times in ten, but another choice of orbitals often changes a share by 10 to 60% of itself, and typically moves a centre by 0.1 eV, or by 0.3 for an early metal's d and 0.7 for a metal's p."}, "notes": ["Our DFT code projects the states on free atoms' orbitals, made orthogonal by Löwdin's method, and our own script averages over energy, so counts and shares are approximate.", "A shell's centre is the mean energy of the middle 80% of its filled states, over all its element's atoms, and its marks are the means around their 10% and 90% points. Its count includes its share of the bonds, so a formally empty shell has one too.", "Energies are from the Fermi level, and states are counted down to −12 eV. A shell may have gaps between its marks, so its centre is a mean and needn't be a level. Weight in a distant band can pull a mark far out, and the centre too.", "Densities of states are of both spins, and are converged to about 5%, except beside narrow peaks and in dips. Those at the Fermi level are averaged over about 0.1 eV, so beside a steep edge they take in its tail.", "These states are calculated without spin–orbit coupling, which would split Au 5d."], "caution": "Some of these results are doubtful; see the notes after them.", "values": {"filled_shells": {"Pd 4d": {"electrons_per_atom": 9.5, "centre_eV": -2.16, "lower_mark_eV": -4.8, "upper_mark_eV": -0.9}, "Ag 4d": {"electrons_per_atom": 9.9, "centre_eV": -4.54, "lower_mark_eV": -6.1, "upper_mark_eV": -2.7}, "Au 5d": {"electrons_per_atom": 9.8, "centre_eV": -4.24, "lower_mark_eV": -6.1, "upper_mark_eV": -2.2}}, "states_at_the_fermi_level_per_eV_per_atom": 0.31, "mean_states_per_eV_per_atom_in_ranges_from_the_fermi_level": {"−1.5 to 0 eV": 0.71, "−0.3 to 0 eV": 0.31, "0 to 0.3 eV": 0.3, "0 to 1.5 eV": 0.27}, "shares_at_the_fermi_level_percent": {"Pd 4d": 22, "Au 5d": 17, "Ag 4d": 4, "the rest": 58}, "states_at_the_fermi_level_per_eV_per_atom_of_its_element": {"Pd 4d": 0.36, "Ag 4d": 0.046, "Au 5d": 0.093}}, "structure": {"cell": {"a": 9.58, "b": 2.886, "c": 13.466, "beta": 89.95}, "sites": [["Pd", "4i", 0.1814, 0, 0.2715], ["Ag", "2a", 0, 0, 0], ["Ag", "4i", 0.0935, 0, 0.6356], ["Au", "4i", 0.2713, 0, 0.9069], ["Au", "4i", 0.3637, 0, 0.5498], ["Au", "4i", 0.4569, 0, 0.1852]], "relaxed_in": "r²SCAN", "starting_structure": "a calculated one from the Alexandria database"}, "ground_state": {"method": "r²SCAN", "program": "our DFT code", "energy_above_hull_meV_per_atom": 9, "magnetic_order": "none"}, "notes_on_the_results": {"notes": ["Within 1.5 eV of the Fermi level the density of states, per eV and atom and averaged over about 0.1 eV, is highest (1.36) at −1.40 eV. Within 1.5 eV of the Fermi level it is lowest (0.24) at +0.50 eV.", "The rest of the states lies in shells that aren't named, such as most elements' outer s, or in no orbital, as between the atoms. At the Fermi level it is so large that the named shells are a poor description. Most metals' empty p shells aren't projected on, so their neighbours' counts and shares take in part of that weight."]}, "run_times": {"this_property": ["Our DFT code, r²SCAN single point with density of states (11 atoms, 507 k-points, 2,880-point k-mesh for the density of states): 2.3 min on 16 vCPUs (Intel Xeon)."]}}